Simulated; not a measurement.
{"formula": "BaCu2Sb2", "space_group": "I4/mmm", "property": "optical response and colour of a metal", "method": {"name": "r²SCAN", "program": "dft", "known_error": "In our tests on 21 metals, its reflectance near 633 nm missed the measured one by 4 percentage points in the median, but by 19 to 28 in copper, TiN and AuAl₂, and in an earlier test by 38 in VN."}, "notes": ["The spectrum is that of independent particles, without local fields or spin–orbit coupling. The free electrons' damping isn't calculated, but taken as 0.1 eV. The transitions between bands are smeared by 0.1 eV, and their lifetimes, which would smooth peaks and dips, are left out.", "A reflectance is a flat surface's at normal incidence, and the colour is that of its mirror reflection in daylight. They and ε are means over polarisations. The film is free-standing and has that mean ε, and the sunlight is AM1.5G. The sphere is far smaller than the wavelength, and a value for a range is a mean over photon energy. The dip is the lowest clear local minimum from 390 to 750 nm, and its place is only rough.", "r²SCAN puts the filled d bands of Cu too high, so any transitions from them begin too low, in a true metal by some tenths of an eV.", "The lowest plasmon is taken as the first energy at which ε₁ rises through zero with an ε₂ under 2, or under 5 if that zero is sharp. The strongest peak of energy loss can lie far higher. Over 8 eV ε₁ often grazes zero, so the plasmon can be many eV wide, and another zero could have counted. Its energy hasn't been tested against measurement.", "The remaining notes are on the crystal's structure and ground state.", "A crystal with this formula and space group has been made, but this one began from another, predicted structure, and needn't have the same arrangement of atoms."], "caution": "The crystal's structure or ground state is in some doubt; see the notes after the results.", "values": {"unscreened_plasma_energy_of_free_electrons_eV": 2.91, "least_unscreened_plasma_energy_over_polarisations_eV": 2.73, "polarisation_of_plasmon_and_onset": "none, as they are those of the mean ε", "lowest_plasmon_eV": 12.47, "interband_onset_eV": null, "reflectance_percent": {"450 nm": 43, "550 nm": 50, "633 nm": 51, "650 nm": 51}, "permittivity_at_633_nm": {"ε1": 2.4, "ε2": 15}, "dip_in_reflectance": {"wavelength_nm": 400, "reflectance_percent": 40}, "interband_ε2": {"0.5 eV": 23, "0.75 eV": 17, "1 eV": 30, "1.25 eV": 23, "1.5 eV": 18, "2 eV": 15, "3 eV": 11, "5 eV": 6.8}, "colour_CIELAB": {"L*": 76, "a*": -1, "b*": 7, "C*": 7}, "sunlight_absorbed_by_an_opaque_piece_percent": 51, "daylight_through_a_10_nm_film_percent": 32, "width_of_hyperbolic_range_eV": 0.0, "absorption_of_a_small_sphere_in_water_um2_per_um3": {"400 to 700 nm": 17, "700 to 1350 nm": 5.2}, "mean_interband_ε2_from_800_to_2500_nm": 22}, "structure": {"cell": {"a": 4.619, "c": 11.357}, "sites": [["Ba", "2a", 0, 0, 0], ["Cu", "4d", 0, 0.5, 0.25], ["Sb", "4e", 0, 0, 0.3636]], "relaxed_in": "r²SCAN", "starting_structure": "a calculated one from the Open Quantum Materials Database"}, "ground_state": {"method": "r²SCAN", "program": "dft", "energy_above_hull_meV_per_atom": 36, "magnetic_order": "none"}, "notes_on_the_results": {"notes": ["The free electrons' plasma energy is 2.91 eV (3.0 across c and 2.7 along c). The mean ε₁ first rises through zero at 0.62 eV, but with an ε₂ of 21 that is too damped to count as a plasmon. The lowest zero that is sharp, or has little loss, is the plasmon at 12.47 eV.", "Up to 8 eV, the mean ε₂ of the transitions between bands has a local peak of 31 at 1.0 eV. It is already over 1 at 0.3 eV, the lowest energy that is looked at, so no onset is given. A clear window, in which it stays under 1 just above the plasmon, is looked for only where the plasmon lies under 5 eV.", "At 633 nm, by axis, ε is 9.5 + 14i across c and −12 + 17i along c. Depending on the polarisation, it reflects 43% across c and 68% along c, a contrast of 25 points.", "The absorption of a small sphere of it in water has no strong, clear peak between 0.5 and 5 eV, but rises to 71 μm² per μm³ by 5 eV. The sphere's plasmon needs ε₁ near −3.5 and a small ε₂.", "From 1.15 eV to 3.03 eV, ε₁ is negative for one polarisation and positive for another, and that is the widest of several such stretches. But to count as hyperbolic it has to be larger in size than ε₂ in both, and no such range is 0.05 eV wide. Within that stretch it comes nearest at 1.91 eV, where ε is 9.9 + 14i across c and −12 + 18i along c.", "The remaining notes are on the crystal's structure and ground state.", "The crystal lies 36 meV per atom above another structure of this formula, one built by analogy with a form of BaNi₂As₂, in space group C2/m.", "Another structure of this formula, one from the Materials Project in space group P4/nmm, lies 33 meV per atom below the crystal."]}, "run_times": {"this_property": ["r²SCAN single point with independent-particle optics (5 atoms, 512 k-points, 80 bands, k·p interpolation between the k-points): 70 s on 4 vCPUs (Intel Xeon)."]}}